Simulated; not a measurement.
{"formula": "HfP2", "space_group": "Pnma", "property": "surface energy and work function", "of": {"face": "(2 1 0)", "termination": "Hf, with 2 P at 0.34 Å beneath it as cut"}, "method": {"name": "r²SCAN on a slab", "program": "dft", "known_error": "In our r²SCAN tests, work functions were 0.2 eV too low on average and up to 0.7 (37 faces of 16 crystals), and five elements' mean surface energies within 21% of measurement; compounds' are untested."}, "notes": ["The surface stress is rough: in our test on one face of a metal, it went from 0.8 to 1.9 N/m with the mesh and the thickness.", "The cut breaks 19.3 Hf–P (2.69 to 2.73 Å) and 2.4 P–P (2.35 Å) bonds per nm², besides 4.8 P–P (2.76 Å) contacts, for the two new faces together.", "The slab is bare and stoichiometric. A learned potential (PET-OMat) chose its cut and starting positions, from which r²SCAN relaxed it. A reconstruction may have been missed, and no other thickness was tried.", "The values leave out spin–orbit coupling.", "The remaining notes are on the crystal's structure and ground state.", "A real form can lie above another if it is made at high pressure or temperature. DFT can also misrank two forms, as r²SCAN puts rutile above anatase, and hcp Co above bcc."], "caution": "The crystal's structure or ground state is in some doubt; see the notes after the results.", "values": {"surface_energy_J_per_m2": 1.18, "work_function_eV": 4.34, "tensile_surface_stress_averaged_over_directions_N_per_m": 1.5, "outer_atoms_move_out_from_slab_middle_A": {"Hf": -0.33}}, "structure": {"cell": {"a": 6.474, "b": 3.506, "c": 8.672}, "sites": [["Hf", "4c", 0.2207, 0.25, 0.1634], ["P", "4c", 0.0932, 0.25, 0.8558], ["P", "4c", 0.1088, 0.25, 0.4607]], "relaxed_in": "r²SCAN", "starting_structure": "a calculated one from the Materials Project", "slab": {"atoms": 60, "thickness_A": 11.9, "surface_cell": {"a": 8.67, "b": 9.54, "gamma": 90.0}}}, "ground_state": {"method": "r²SCAN", "program": "dft", "energy_above_hull_meV_per_atom": 6, "magnetic_order": "none"}, "notes_on_the_results": {"notes": ["The remaining notes are on the crystal's structure and ground state.", "The crystal lies 6 meV per atom above another structure of this formula, one from Alexandria in space group I4/mcm."]}, "run_times": {"this_property": ["The learned potential PET-OMat, first guess at the structure, which DFT may not use (12 atoms): 8 s on 4 vCPUs (Intel Xeon).", "The learned potential PET-OMat, screening and relaxations of candidate slabs, 3 runs (at most 112 atoms): from 67 s (1 face) to 5.2 min (14 faces) on 16 vCPUs (AMD EPYC), summing to 7.5 min.", "r²SCAN relaxation in a fixed cell, 3 runs (cell with vacuum): from 71 s (24 atoms, 55 k-points, 8 steps) to 1.8 min (60 atoms, 20 k-points, 6 steps) on 16 vCPUs (AMD EPYC), summing to 4.5 min.", "r²SCAN single point, 6 runs: from 23 s (12 atoms, 1,232 k-points) to 75 s (60 atoms, 42 k-points, cell with vacuum) on 16 vCPUs (AMD EPYC), summing to 4.6 min.", "Together these used 4.4 vCPU-hours.", "These runs were for 3 cuts of its faces together."]}}